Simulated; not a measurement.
{"material": "amorphous Ti₀.₈Sc₀.₂O₁.₉ on Si", "family": "amorphous insulators on silicon, germanium and other cubic channels", "design": {"channel": "Si", "host": "Ti", "guest": "Sc", "share": 0.2, "nitrogen": 0}, "what": "one periodic stack of amorphous Ti₀.₈Sc₀.₂O₁.₉ and Si(001), with two interfaces", "formula": "Sc8Ti32O92Si88", "method": "A stack is periodic, with two abrupt interfaces on Si(001), and has no native oxide, interlayer, hydrogen or fixed charge. The insulator has just enough extra anions to take the electrons of the faces' cut bonds. The insulator was melted and quenched between the faces by the learned potential PET-MAD, with every mass set to 25 u, under restraints that keep the channel whole, its back bonds free of anions, the anions apart and the film unpolarised. Then r²SCAN relaxed it for up to about eight steps at one k-point, with the channel's inner planes held, and lined up the two sides by the potentials at their atoms. The insulator's edges are medians over 6 cells of the glass alone, which PET-MAD quenched and r²SCAN relaxed. They are from PBE0 with 1/ε∞ of exact exchange, in one snapshot of PET-MAD's zero-point and 300 K vibrations. The channel's edges are HSE06's at r²SCAN's lattice, with the valence edge raised as spin–orbit coupling raises r²SCAN's. The code is our DFT code, but for the channel's lattice and spin–orbit shift and the glass's ε∞, which are VASP's.", "check_against_measurements": {"summary": "This method failed its check, against internal photoemission from one group on 12 channels and photoemission from seven groups on silicon. Between channels, a change in the insulator's conduction edge over the channel's valence edge was 0.68 eV off (root mean square), where 0.5 was allowed and predicting no change gives 0.70. A change of insulator was 0.69 eV off for electrons, against 0.64, and 0.87 for holes, against 0.92. Without silica, both were about twice as far off as predicting no change. Against internal photoemission, the conduction edges of insulators other than silica lay 0.5 eV too low on silicon, on average, and 0.5 eV too high on germanium. Barriers for holes were 0.7 eV too high on average, and Al₂O₃'s and HfO₂'s on silicon 0.9 to 2.3 eV too high. Nine of the alloy channels weren't compared, SiGe among them. The channel's gap, which the barrier for electrons subtracts, is unchecked, as are the density, the permittivity and the bonds.", "properties": {}}, "caveats": ["The potential feels no long-range field, and it sets where the ions near the interface end up, and so the interface's dipole. Melting eight pairs again in r²SCAN moved their mean barriers by up to 0.7 eV, and the standard errors leave that out.", "A stack has a gap if r²SCAN gives it over 0.3 eV at its one k-point. The others are averaged in, and the mean is unsound if they are the majority.", "By our own rule, a cell is partly crystallised if its cations' strongest Bragg peak is over half a perfect crystal's. Glassy ones have 0.15 to 0.4 of it, and some lie between.", "The hybrid's gaps of these glasses can miss those of real films by about 2 eV either way. Silica's is 9.9 eV against a measured 8.9 (Afanas'ev and Stesmans, 2000)."], "against_photoemission": "This very pair wasn't compared. In the check's TiO₂ on Si, the barrier for holes is 1.13 eV above one group's measured value. This design may miss by another amount.", "this_stack": {"electron_barrier_ev": null, "hole_barrier_ev": null, "r2scan_gap_at_one_k_point_ev": 0.088}, "mean_of_all_stacks": {"electron_barrier_ev": null, "hole_barrier_ev": null, "percent_with_a_gap": 10.0}, "partly_crystallised": false, "strongest_bragg_peak_of_the_cations": 0.248, "mean_atom_of_the_channel_faces": {"bonds_to_insulator_anions": 2.0, "bonds_to_insulator_cations": 0.0, "bonds_along_the_face": 0.0, "share_with_under_four_bonds": 0.0}, "largest_force_left_ev_angstrom": 0.357, "quench_ps": 14.4, "structure_from_learned_potential": {"lattice_angstrom": [[10.88, 0.0, 0.0], [0.0, 10.88, 0.0], [0.0, 0.0, 29.677]], "sites_fractional": [["Si", 0.0065, 0.0225, 0.4497], ["Si", 0.2147, 0.2191, 0.4589], ["Si", 0.9763, 0.474, 0.4618], ["Si", 0.2527, 0.7981, 0.4592], ["Si", 0.4787, 0.9815, 0.4578], ["Si", 0.7592, 0.2769, 0.4607], ["Si", 0.4922, 0.5294, 0.4663], ["Si", 0.7206, 0.7216, 0.4632], ["Si", 0.1174, 0.3704, 0.4137], ["Si", 0.3685, 0.1243, 0.4132], ["Si", 0.1195, 0.8843, 0.4066], ["Si", 0.3574, 0.6334, 0.4172], ["Si", 0.6085, 0.3828, 0.4182], ["Si", 0.8633, 0.1378, 0.4107], ["Si", 0.6255, 0.8723, 0.4154], ["Si", 0.8704, 0.6214, 0.4165], ["Si", 0.9975, 0.2513, 0.3653], ["Si", 0.2524, 0.0026, 0.3641], ["Si", 0.9945, 0.7455, 0.3677], ["Si", 0.246, 0.499, 0.3693], ["Si", 0.4975, 0.2512, 0.369], ["Si", 0.7473, 0.9985, 0.3678], ["Si", 0.4958, 0.7478, 0.369], ["Si", 0.7439, 0.4986, 0.3691], ["Si", 0.125, 0.125, 0.3208], ["Si", 0.375, 0.375, 0.3208], ["Si", 0.125, 0.625, 0.3208], ["Si", 0.375, 0.875, 0.3208], ["Si", 0.625, 0.125, 0.3208], ["Si", 0.875, 0.375, 0.3208], ["Si", 0.625, 0.625, 0.3208], ["Si", 0.875, 0.875, 0.3208], ["Si", 0.0, 0.0, 0.2749], ["Si", 0.25, 0.25, 0.2749], ["Si", 0.0, 0.5, 0.2749], ["Si", 0.25, 0.75, 0.2749], ["Si", 0.5, 0.0, 0.2749], ["Si", 0.75, 0.25, 0.2749], ["Si", 0.5, 0.5, 0.2749], ["Si", 0.75, 0.75, 0.2749], ["Si", 0.125, 0.375, 0.2291], ["Si", 0.375, 0.125, 0.2291], ["Si", 0.125, 0.875, 0.2291], ["Si", 0.375, 0.625, 0.2291], ["Si", 0.625, 0.375, 0.2291], ["Si", 0.875, 0.125, 0.2291], ["Si", 0.625, 0.875, 0.2291], ["Si", 0.875, 0.625, 0.2291], ["Si", 0.0, 0.25, 0.1833], ["Si", 0.25, 0.0, 0.1833], ["Si", 0.0, 0.75, 0.1833], ["Si", 0.25, 0.5, 0.1833], ["Si", 0.5, 0.25, 0.1833], ["Si", 0.75, 0.0, 0.1833], ["Si", 0.5, 0.75, 0.1833], ["Si", 0.75, 0.5, 0.1833], ["Si", 0.125, 0.125, 0.1375], ["Si", 0.375, 0.375, 0.1375], ["Si", 0.125, 0.625, 0.1375], ["Si", 0.375, 0.875, 0.1375], ["Si", 0.625, 0.125, 0.1375], ["Si", 0.875, 0.375, 0.1375], ["Si", 0.625, 0.625, 0.1375], ["Si", 0.875, 0.875, 0.1375], ["Si", 0.0083, 0.9928, 0.0909], ["Si", 0.26, 0.2427, 0.0924], ["Si", 0.0024, 0.4996, 0.0913], ["Si", 0.2504, 0.7518, 0.0892], ["Si", 0.5018, 0.9991, 0.0909], ["Si", 0.7539, 0.2467, 0.0916], ["Si", 0.5022, 0.5006, 0.0919], ["Si", 0.7601, 0.7424, 0.0921], ["Si", 0.1359, 0.3738, 0.0506], ["Si", 0.3867, 0.1254, 0.0419], ["Si", 0.1329, 0.8743, 0.0388], ["Si", 0.382, 0.6304, 0.0452], ["Si", 0.6328, 0.3765, 0.0474], ["Si", 0.8844, 0.1222, 0.0477], ["Si", 0.6332, 0.8707, 0.0501], ["Si", 0.892, 0.6284, 0.042], ["Si", 0.0374, 0.2268, 0.0068], ["Si", 0.244, 0.0232, 0.994], ["Si", 0.9865, 0.7755, 0.9884], ["Si", 0.2722, 0.4836, 0.0042], ["Si", 0.4882, 0.2835, 0.9993], ["Si", 0.7743, 0.9764, 0.0062], ["Si", 0.5384, 0.7289, 0.0023], ["Si", 0.7438, 0.5163, 0.0024], ["Ti", 0.1614, 0.6259, 0.7883], ["Ti", 0.7778, 0.1296, 0.7515], ["Sc", 0.025, 0.7726, 0.8681], ["O", 0.3056, 0.7007, 0.7761], ["O", 0.7606, 0.0027, 0.556], ["O", 0.4226, 0.5044, 0.5148], ["O", 0.7696, 0.5212, 0.7809], ["O", 0.0838, 0.8449, 0.7107], ["O", 0.4633, 0.7427, 0.6093], ["O", 0.9137, 0.9125, 0.8214], ["O", 0.8708, 0.1761, 0.8169], ["O", 0.5792, 0.0432, 0.6092], ["O", 0.8417, 0.5063, 0.5878], ["Sc", 0.5469, 0.161, 0.8107], ["Ti", 0.0267, 0.5012, 0.6847], ["Sc", 0.736, 0.8669, 0.8106], ["Ti", 0.143, 0.324, 0.831], ["O", 0.7259, 0.7574, 0.6165], ["O", 0.1556, 0.3917, 0.584], ["O", 0.5146, 0.3348, 0.8418], ["Ti", 0.4526, 0.7159, 0.8142], ["O", 0.3545, 0.0672, 0.839], ["Ti", 0.4283, 0.6614, 0.7227], ["O", 0.8154, 0.7807, 0.7537], ["Ti", 0.3104, 0.9493, 0.8834], ["O", 0.7051, 0.0334, 0.9624], ["O", 0.1198, 0.0702, 0.6776], ["O", 0.5949, 0.9193, 0.6839], ["Ti", 0.799, 0.3789, 0.6293], ["O", 0.8786, 0.5855, 0.6984], ["O", 0.1642, 0.9053, 0.8671], ["O", 0.7025, 0.2199, 0.5067], ["O", 0.6354, 0.6171, 0.9938], ["O", 0.9793, 0.7269, 0.5654], ["Ti", 0.7436, 0.583, 0.848], ["Ti", 0.1328, 0.7953, 0.5652], ["Ti", 0.274, 0.0738, 0.7836], ["O", 0.9205, 0.9398, 0.4833], ["O", 0.2795, 0.205, 0.6089], ["O", 0.003, 0.3951, 0.8062], ["O", 0.4245, 0.3499, 0.7539], ["Ti", 0.4315, 0.1395, 0.6272], ["O", 0.2172, 0.5359, 0.9569], ["O", 0.8732, 0.8749, 0.9879], ["O", 0.8953, 0.2743, 0.741], ["O", 0.167, 0.8867, 0.6229], ["Ti", 0.8958, 0.3663, 0.92], ["O", 0.4971, 0.5719, 0.777], ["O", 0.0919, 0.0303, 0.7825], ["O", 0.4136, 0.5853, 0.8544], ["O", 0.6553, 0.6183, 0.9008], ["Sc", 0.0492, 0.5445, 0.5731], ["Ti", 0.025, 0.0177, 0.6231], ["O", 0.2773, 0.2728, 0.5029], ["O", 0.1568, 0.335, 0.6904], ["O", 0.866, 0.3757, 0.4748], ["O", 0.0192, 0.9522, 0.5646], ["O", 0.9165, 0.0306, 0.895], ["O", 0.3699, 0.7946, 0.6915], ["O", 0.6282, 0.7181, 0.8279], ["O", 0.9547, 0.3646, 0.6513], ["O", 0.5454, 0.2681, 0.9503], ["Ti", 0.2732, 0.4022, 0.7324], ["O", 0.1513, 0.6288, 0.856], ["O", 0.4899, 0.2185, 0.568], ["O", 0.986, 0.3051, 0.965], ["O", 0.4997, 0.8261, 0.7655], ["O", 0.8691, 0.993, 0.6425], ["O", 0.0456, 0.4201, 0.8901], ["Ti", 0.5873, 0.7702, 0.8966], ["Ti", 0.6187, 0.12, 0.5457], ["O", 0.3731, 0.3781, 0.9926], ["O", 0.2505, 0.4575, 0.794], ["O", 0.8705, 0.6729, 0.8546], ["Ti", 0.724, 0.078, 0.6395], ["O", 0.2988, 0.986, 0.9443], ["O", 0.3769, 0.8772, 0.471], ["O", 0.1088, 0.1155, 0.4727], ["O", 0.4436, 0.0962, 0.7573], ["O", 0.0803, 0.5847, 0.6416], ["O", 0.6961, 0.415, 0.6743], ["O", 0.6762, 0.0272, 0.7858], ["O", 0.0243, 0.1721, 0.6033], ["O", 0.2722, 0.3844, 0.8697], ["O", 0.1749, 0.8083, 0.5055], ["O", 0.1354, 0.1263, 0.987], ["O", 0.4751, 0.249, 0.6657], ["Ti", 0.1343, 0.2796, 0.6263], ["O", 0.5177, 0.789, 0.9525], ["Ti", 0.2228, 0.9164, 0.6804], ["O", 0.5981, 0.6643, 0.698], ["O", 0.368, 0.0176, 0.6678], ["Ti", 0.4599, 0.9479, 0.7226], ["Sc", 0.5834, 0.3129, 0.7122], ["O", 0.7949, 0.4644, 0.9539], ["Ti", 0.5836, 0.7796, 0.6477], ["O", 0.108, 0.1806, 0.8555], ["Sc", 0.6312, 0.3074, 0.8954], ["Ti", 0.4142, 0.6053, 0.5731], ["Ti", 0.7476, 0.6452, 0.5704], ["Ti", 0.1859, 0.5066, 0.8975], ["O", 0.2012, 0.2344, 0.7722], ["O", 0.4319, 0.8285, 0.8664], ["O", 0.7972, 0.2328, 0.9156], ["O", 0.5344, 0.0306, 0.5053], ["Ti", 0.9814, 0.0695, 0.8393], ["O", 0.0224, 0.7452, 0.9371], ["O", 0.7511, 0.2229, 0.6101], ["O", 0.2819, 0.9474, 0.7448], ["O", 0.6085, 0.625, 0.4736], ["O", 0.3932, 0.4764, 0.6034], ["O", 0.6025, 0.5893, 0.5668], ["Ti", 0.8737, 0.8962, 0.5389], ["Sc", 0.0507, 0.1681, 0.7304], ["Ti", 0.845, 0.3576, 0.7945], ["O", 0.7828, 0.4127, 0.8592], ["O", 0.9053, 0.0301, 0.735], ["Ti", 0.9874, 0.879, 0.7569], ["O", 0.0358, 0.5228, 0.5072], ["O", 0.7699, 0.7511, 0.5159], ["Ti", 0.7536, 0.0588, 0.9051], ["O", 0.6748, 0.2692, 0.7743], ["O", 0.3484, 0.5299, 0.702], ["O", 0.0527, 0.7501, 0.7933], ["O", 0.6955, 0.15, 0.6965], ["O", 0.6262, 0.1329, 0.8711], ["Sc", 0.3434, 0.3382, 0.5583], ["O", 0.6971, 0.8936, 0.8826], ["Ti", 0.7573, 0.6331, 0.7315], ["O", 0.1184, 0.541, 0.7368], ["O", 0.2308, 0.6588, 0.5713], ["Ti", 0.4186, 0.4523, 0.8164]]}, "structure_after_r2scan": {"lattice_angstrom": [[10.88, 0.0, 0.0], [0.0, 10.88, 0.0], [0.0, 0.0, 29.677]], "sites_fractional": [["Si", 0.0102, 0.0209, 0.4478], ["Si", 0.2172, 0.2155, 0.4573], ["Si", 0.9782, 0.4702, 0.4605], ["Si", 0.2545, 0.7942, 0.4572], ["Si", 0.4787, 0.9775, 0.4557], ["Si", 0.7604, 0.2754, 0.4593], ["Si", 0.4941, 0.5269, 0.4645], ["Si", 0.7227, 0.7158, 0.461], ["Si", 0.1194, 0.3681, 0.4135], ["Si", 0.3705, 0.1225, 0.4124], ["Si", 0.1217, 0.8821, 0.4054], ["Si", 0.358, 0.6307, 0.4166], ["Si", 0.6089, 0.3804, 0.4177], ["Si", 0.8638, 0.1356, 0.4106], ["Si", 0.6274, 0.8699, 0.4149], ["Si", 0.8734, 0.6189, 0.4157], ["Si", 0.9973, 0.2503, 0.3652], ["Si", 0.253, 0.0023, 0.3634], ["Si", 0.9948, 0.745, 0.3669], ["Si", 0.2458, 0.4977, 0.3685], ["Si", 0.4979, 0.2503, 0.3682], ["Si", 0.7474, 0.9976, 0.3673], ["Si", 0.4959, 0.7468, 0.3685], ["Si", 0.7443, 0.4974, 0.3686], ["Si", 0.125, 0.125, 0.3208], ["Si", 0.375, 0.375, 0.3208], ["Si", 0.125, 0.625, 0.3208], ["Si", 0.375, 0.875, 0.3208], ["Si", 0.625, 0.125, 0.3208], ["Si", 0.875, 0.375, 0.3208], ["Si", 0.625, 0.625, 0.3208], ["Si", 0.875, 0.875, 0.3208], ["Si", 0.0, 0.0, 0.2749], ["Si", 0.25, 0.25, 0.2749], ["Si", 0.0, 0.5, 0.2749], ["Si", 0.25, 0.75, 0.2749], ["Si", 0.5, 0.0, 0.2749], ["Si", 0.75, 0.25, 0.2749], ["Si", 0.5, 0.5, 0.2749], ["Si", 0.75, 0.75, 0.2749], ["Si", 0.125, 0.375, 0.2291], ["Si", 0.375, 0.125, 0.2291], ["Si", 0.125, 0.875, 0.2291], ["Si", 0.375, 0.625, 0.2291], ["Si", 0.625, 0.375, 0.2291], ["Si", 0.875, 0.125, 0.2291], ["Si", 0.625, 0.875, 0.2291], ["Si", 0.875, 0.625, 0.2291], ["Si", 0.0, 0.25, 0.1833], ["Si", 0.25, 0.0, 0.1833], ["Si", 0.0, 0.75, 0.1833], ["Si", 0.25, 0.5, 0.1833], ["Si", 0.5, 0.25, 0.1833], ["Si", 0.75, 0.0, 0.1833], ["Si", 0.5, 0.75, 0.1833], ["Si", 0.75, 0.5, 0.1833], ["Si", 0.125, 0.125, 0.1375], ["Si", 0.375, 0.375, 0.1375], ["Si", 0.125, 0.625, 0.1375], ["Si", 0.375, 0.875, 0.1375], ["Si", 0.625, 0.125, 0.1375], ["Si", 0.875, 0.375, 0.1375], ["Si", 0.625, 0.625, 0.1375], ["Si", 0.875, 0.875, 0.1375], ["Si", 0.0078, 0.9933, 0.0902], ["Si", 0.2586, 0.2425, 0.0922], ["Si", 0.0021, 0.4989, 0.0908], ["Si", 0.249, 0.7525, 0.0895], ["Si", 0.5015, 0.9998, 0.0907], ["Si", 0.7539, 0.2458, 0.0916], ["Si", 0.5, 0.5015, 0.0929], ["Si", 0.7603, 0.742, 0.0918], ["Si", 0.134, 0.3716, 0.0496], ["Si", 0.3834, 0.1242, 0.0413], ["Si", 0.1317, 0.8726, 0.0377], ["Si", 0.3799, 0.6309, 0.0458], ["Si", 0.6243, 0.3721, 0.0492], ["Si", 0.884, 0.1224, 0.0461], ["Si", 0.6331, 0.8713, 0.0498], ["Si", 0.8891, 0.6248, 0.0405], ["Si", 0.038, 0.2248, 0.0045], ["Si", 0.2422, 0.0216, 0.9933], ["Si", 0.987, 0.7716, 0.9882], ["Si", 0.2721, 0.4833, 0.0053], ["Si", 0.4818, 0.2828, 0.9995], ["Si", 0.7777, 0.9717, 0.0058], ["Si", 0.5352, 0.7305, 0.0029], ["Si", 0.7304, 0.5137, 0.0061], ["Ti", 0.1699, 0.6148, 0.7914], ["Ti", 0.7871, 0.1194, 0.7573], ["Sc", 0.0286, 0.7737, 0.8686], ["O", 0.3141, 0.6861, 0.7758], ["O", 0.7633, 0.9951, 0.5483], ["O", 0.4271, 0.5018, 0.514], ["O", 0.7802, 0.515, 0.7819], ["O", 0.0883, 0.8453, 0.7069], ["O", 0.4758, 0.7337, 0.6087], ["O", 0.9351, 0.9054, 0.8206], ["O", 0.8794, 0.1649, 0.8178], ["O", 0.5871, 0.0336, 0.6055], ["O", 0.8507, 0.4929, 0.5885], ["Sc", 0.5505, 0.1428, 0.8122], ["Ti", 0.031, 0.484, 0.6867], ["Sc", 0.758, 0.8511, 0.8147], ["Ti", 0.158, 0.3173, 0.8291], ["O", 0.74, 0.7518, 0.6118], ["O", 0.1616, 0.3806, 0.5836], ["O", 0.5089, 0.3184, 0.8398], ["Ti", 0.4609, 0.7061, 0.8132], ["O", 0.3655, 0.057, 0.8372], ["Ti", 0.4392, 0.6606, 0.7198], ["O", 0.8242, 0.7739, 0.7529], ["Ti", 0.3169, 0.9438, 0.883], ["O", 0.7061, 0.0288, 0.962], ["O", 0.1222, 0.0695, 0.673], ["O", 0.6035, 0.9194, 0.68], ["Ti", 0.8051, 0.3657, 0.6301], ["O", 0.8852, 0.5745, 0.7003], ["O", 0.1717, 0.9023, 0.8644], ["O", 0.7054, 0.2192, 0.506], ["O", 0.6284, 0.6168, 0.9928], ["O", 0.9894, 0.7102, 0.5655], ["Ti", 0.7481, 0.5818, 0.8495], ["Ti", 0.1384, 0.7836, 0.5637], ["Ti", 0.2757, 0.0667, 0.7827], ["O", 0.9291, 0.9302, 0.4806], ["O", 0.2867, 0.1974, 0.6077], ["O", 0.0119, 0.3865, 0.8159], ["O", 0.4375, 0.3467, 0.7491], ["Ti", 0.4422, 0.1317, 0.6231], ["O", 0.209, 0.5456, 0.9609], ["O", 0.8737, 0.8715, 0.9844], ["O", 0.9103, 0.2754, 0.7446], ["O", 0.1724, 0.881, 0.6201], ["Ti", 0.8796, 0.3695, 0.924], ["O", 0.5208, 0.5698, 0.7702], ["O", 0.1012, 0.0228, 0.7793], ["O", 0.4332, 0.5701, 0.8477], ["O", 0.6643, 0.6215, 0.9016], ["Sc", 0.0533, 0.5313, 0.5724], ["Ti", 0.0247, 0.0114, 0.6205], ["O", 0.2806, 0.2691, 0.5016], ["O", 0.1679, 0.3277, 0.6879], ["O", 0.8656, 0.3752, 0.4736], ["O", 0.0183, 0.9385, 0.5638], ["O", 0.9234, 0.0225, 0.8947], ["O", 0.3688, 0.7891, 0.689], ["O", 0.6342, 0.7125, 0.8264], ["O", 0.9598, 0.3471, 0.6534], ["O", 0.5395, 0.2557, 0.9507], ["Ti", 0.2761, 0.3989, 0.7302], ["O", 0.1558, 0.6311, 0.8564], ["O", 0.494, 0.2124, 0.5663], ["O", 0.9886, 0.3008, 0.961], ["O", 0.5018, 0.8154, 0.7601], ["O", 0.8673, 0.991, 0.641], ["O", 0.9863, 0.4856, 0.9018], ["Ti", 0.5898, 0.7701, 0.8976], ["Ti", 0.6255, 0.1118, 0.5431], ["O", 0.3729, 0.3827, 0.9885], ["O", 0.2723, 0.4402, 0.7973], ["O", 0.8675, 0.6884, 0.8498], ["Ti", 0.7198, 0.068, 0.6442], ["O", 0.2993, 0.9823, 0.9431], ["O", 0.376, 0.8757, 0.4705], ["O", 0.1116, 0.1122, 0.4718], ["O", 0.4569, 0.0873, 0.7554], ["O", 0.0839, 0.5664, 0.6435], ["O", 0.7053, 0.4067, 0.6752], ["O", 0.6891, 0.0125, 0.7888], ["O", 0.0283, 0.1629, 0.5985], ["O", 0.2141, 0.3858, 0.881], ["O", 0.1761, 0.7956, 0.5039], ["O", 0.1351, 0.1248, 0.9836], ["O", 0.4976, 0.2323, 0.6627], ["Ti", 0.1397, 0.2655, 0.6248], ["O", 0.5171, 0.7913, 0.9523], ["Ti", 0.2326, 0.9105, 0.6763], ["O", 0.6096, 0.6634, 0.6939], ["O", 0.374, 0.0103, 0.6642], ["Ti", 0.4657, 0.9435, 0.7205], ["Sc", 0.5963, 0.2989, 0.7121], ["O", 0.7676, 0.4455, 0.9582], ["Ti", 0.6, 0.7754, 0.6441], ["O", 0.1286, 0.1656, 0.8508], ["Sc", 0.6231, 0.2962, 0.8962], ["Ti", 0.4203, 0.5974, 0.5722], ["Ti", 0.7578, 0.631, 0.5685], ["Ti", 0.1448, 0.5204, 0.9051], ["O", 0.214, 0.2265, 0.7675], ["O", 0.4354, 0.8188, 0.8649], ["O", 0.7924, 0.225, 0.9134], ["O", 0.5357, 0.0281, 0.5031], ["Ti", 0.9946, 0.0625, 0.8412], ["O", 0.028, 0.7411, 0.9362], ["O", 0.7527, 0.2121, 0.6126], ["O", 0.2887, 0.9474, 0.7413], ["O", 0.6089, 0.6232, 0.4727], ["O", 0.4006, 0.4687, 0.6025], ["O", 0.6126, 0.5773, 0.5658], ["Ti", 0.8758, 0.8867, 0.535], ["Sc", 0.0576, 0.1589, 0.7287], ["Ti", 0.8503, 0.3513, 0.7965], ["O", 0.7723, 0.4092, 0.86], ["O", 0.9135, 0.0257, 0.7344], ["Ti", 0.9955, 0.8723, 0.7542], ["O", 0.038, 0.5134, 0.5071], ["O", 0.7783, 0.7382, 0.5138], ["Ti", 0.7576, 0.0554, 0.9058], ["O", 0.6844, 0.2608, 0.777], ["O", 0.3527, 0.5273, 0.7018], ["O", 0.0638, 0.7372, 0.7874], ["O", 0.7072, 0.1416, 0.7013], ["O", 0.6231, 0.1203, 0.8725], ["Sc", 0.3478, 0.3307, 0.5568], ["O", 0.7033, 0.8877, 0.8825], ["Ti", 0.7633, 0.6263, 0.7324], ["O", 0.1301, 0.5145, 0.7402], ["O", 0.2392, 0.6495, 0.5712], ["Ti", 0.446, 0.442, 0.8058]]}, "definitions": "The barrier for holes is the channel's valence edge less the insulator's, and that for electrons is the insulator's conduction edge less the channel's. By our own rule, the glass's valence edge passes over one filled level for every 20 anions, which in oxides usually puts it 0.2 to 0.7 eV under the highest, and with nitrogen can put it further. Its conduction edge passes over up to as many empty levels that are spread over fewer than ten atoms.", "notes_on_the_results": {"why_null": "Most of this design's stacks have no gap, so charge can cross their interfaces and pin the line-up. The mean barriers are left null, as are those of each stack with no gap."}, "run_times": ["r²SCAN and HSE06 on the channel's crystal in our DFT code (8 atoms): 26 s on 16 vCPUs (Intel Xeon).", "melt, quench and vibrations of the glass with PET-MAD, 6 runs (116 atoms): 2,890 to 3,212 s each on 4 vCPUs (AMD EPYC).", "r²SCAN relaxation of the glass in our DFT code, 6 runs (116 atoms): 188 to 432 s each on 16 vCPUs (AMD EPYC, Intel Xeon).", "levels of the glass in our DFT code, once with HSE06 and twice with dielectric-dependent PBE0, 6 runs (116 atoms): 326 to 582 s each on 16 vCPUs (AMD EPYC, Intel Xeon).", "melt and quench of the insulator on the channel with PET-MAD, 10 runs (220 atoms): 549 to 1,225 s each on 16 vCPUs (AMD EPYC, Intel Xeon).", "r²SCAN relaxation of the stack in our DFT code, 10 runs (220 atoms): 139 to 567 s each on 16 vCPUs (AMD EPYC, Intel Xeon)."]}